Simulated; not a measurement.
{"formula": "Rb2CePa2Te6", "space_group": "C2/m", "property": "magnetic ground state among collinear orders", "method": {"name": "r²SCAN+rVV10", "program": "dft", "known_error": "On compounds of Ce, Yb and the actinides in our tests, it told rightly whether a magnet has a net moment or is an antiferromagnet in 29 of 41, and gave moments to 30 of 43 that have no magnetic order. Its competing phases and elements may have used any of our builds. Put on one zero, their energies agreed within 0.13 meV per atom in nine of ten, but about one magnetic run in fifty ended in another state."}, "notes": ["The moments are spins alone, and a site's is that within a sphere whose radius is about 0.4 of its atom's shortest bond.", "A label such as Te1 counts that element's sites, in the structure's order.", "The values with spin–orbit coupling rest on a further run, with no atom moved and the spins started along c. All the others leave it out. A small change in Ce's spin doesn't show that the coupling matters little.", "The polarisation is averaged over about 0.1 eV.", "Few compounds of Pa have been made, so a missing competing phase is likelier than usual.", "r²SCAN leaves the 4f electron of trivalent Ce at the Fermi level, which can make an insulator a metal. A partly filled 4f shell has several states in r²SCAN, and a calculation can end in one that is up to 0.1 eV per atom above the lowest.", "A partly filled 5f shell has several states in r²SCAN, and a calculation can end in one that is up to 0.1 eV per atom above the lowest, with another gap and another ranking of the magnetic orders. In our tests, r²SCAN's volumes for metals with moments on uranium, plutonium or americium ran from 6% too small to 15% too large.", "r²SCAN+rVV10 can give a metal moments that are too large, or that the real one lacks, and can choose the wrong order.", "The moment on Ce is the spin alone, without the orbital moment, which opposes the spin and is usually larger."], "caution": "Some of these results are doubtful; see the notes after them.", "values": {"magnetic_order": "ferromagnetic", "kind_of_order_is_decided_in_this_method": false, "net_moment_μB_per_formula_unit": 4.0, "magnetisation_T": 0.1, "site_moments_μB": {"Ce": 1.08, "Pa": 1.33, "Te1": -0.04, "Te2": -0.04}, "spin_polarisation_at_fermi_level_percent": 100, "whole_band_gap_of_the_insulating_spin_eV": 2.08, "with_spin_orbit": {"sizes_of_spin_moments_μB": {"Ce": 1.09, "Pa": 1.2}, "net_spin_moment_μB_per_formula_unit": 3.82}, "without_it_on_the_same_k_points": {"sizes_of_spin_moments_μB": {"Ce": 1.08, "Pa": 1.33}, "net_spin_moment_μB_per_formula_unit": 4.0}, "list_of_orders_from_another_structure_or_filling": [{"order": "spins opposed in none of the Pa–Pa pairs at 4.44 Å, all at 4.63 Å, all at 8.98 Å and half of the Ce–Pa pairs at 4.52 Å", "energy_meV_per_magnetic_atom": -32}, {"order": "spins opposed in none of the Pa–Pa pairs at 4.44 Å, all at 4.63 Å, none at 8.98 Å and half of the Ce–Pa pairs at 4.52 Å", "energy_meV_per_magnetic_atom": -22}, {"order": "spins opposed in half of the Pa–Pa pairs at 4.44 Å, all at 4.63 Å, half at 8.98 Å and none of the Ce–Pa pairs at 4.52 Å", "energy_meV_per_magnetic_atom": -22}, {"order": "spins opposed in all of the Pa–Pa pairs at 4.44 Å, none at 4.63 Å, all at 8.98 Å and all of the Ce–Pa pairs at 4.52 Å", "energy_meV_per_magnetic_atom": -3.3}, {"order": "parallel spins", "energy_meV_per_magnetic_atom": 0}]}, "structure": {"cell": {"a": 7.815, "b": 13.629, "c": 8.971, "beta": 106.79}, "sites": [["Rb", "4g", 0, 0.1635, 0], ["Ce", "2c", 0, 0, 0.5], ["Pa", "4h", 0, 0.3314, 0.5], ["Te", "4i", 0.277, 0, 0.2951], ["Te", "8j", 0.2398, 0.169, 0.7068]], "relaxed_in": "r²SCAN+rVV10", "starting_structure": "a calculated one from the Alexandria database"}, "ground_state": {"method": "r²SCAN+rVV10", "program": "dft", "energy_above_hull_meV_per_atom": 36}, "notes_on_the_results": {"notes": ["By their coarse meshes of k-points, the list's energies can be several meV off.", "The moments on protactinium are the spins alone, without the orbital moment, which opposes the spin and is usually as large or larger. The real moments on protactinium, and their order, may be quite different, and in many such metals they vanish.", "The magnetic order is undecided, since an order that lay near or below parallel spins in rougher runs has no final run on this structure. The values are for the lowest that has one.", "This is the lowest state found from 15 collinear starts. The list's distances and energies, per Ce or Pa atom, are from rougher runs with fewer k-points, on the structure to which parallel spins first relaxed. With the two compared states relaxed and with the full k-points, the best other state (spins opposed in half of the Pa–Pa pairs at 4.44 Å, all at 4.63 Å, half at 8.98 Å and none of Ce–Pa at 4.52 Å) lies 13.7 meV per Ce or Pa atom higher. The list leaves out further states, from −22 up.", "Parallel spins gain 47 meV per Ce or Pa atom by a distortion that changes the crystal's symmetry, to which an opposed order led. Much of that gain may come from another filling of the f orbitals, and not from the atoms' moves.", "A distortion to a lower symmetry shifts atoms by up to 0.03 Å, which is averaged out in the structure that is given.", "Another order, which lay 22 meV per Ce or Pa atom below parallel spins in the rougher runs, has no final run on this state's structure. So their lead may be smaller.", "The list is from before parallel spins gained 47 meV per Ce or Pa atom, so its differences hold much of that gain, and aren't couplings of the spins.", "It is a half-metal, with its gap in the minority spin. DFT can miss strong correlation in the 5f bands of protactinium, so the real states at the Fermi level may be quite different.", "Spin–orbit coupling takes the ground state's density of states at the Fermi level from 0.48 to 0.60 per eV per atom."]}}